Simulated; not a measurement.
{"formula": "MoFeCo6", "space_group": "P4/mmm", "property": "orbital make-up of the electronic states", "method": {"name": "r²SCAN, with Löwdin's projections of the states", "program": "our DFT code", "known_error": "In our tests on 61 crystals, our DFT code and VASP agreed within 0.05 eV on a centre and 1 point on a share nine times in ten, but another choice of orbitals often changes a share by 10 to 60% of itself, and typically moves a centre by 0.1 eV, or by 0.3 for an early metal's d and 0.7 for a metal's p."}, "notes": ["Our DFT code projects the states on free atoms' orbitals, made orthogonal by Löwdin's method, and our own script averages over energy, so counts and shares are approximate.", "A shell's centre is the mean energy of the middle 80% of its filled states, over all its element's atoms, and its marks are the means around their 10% and 90% points. Its count includes its share of the bonds, so a formally empty shell has one too.", "Energies are from the Fermi level, and states are counted down to −12 eV, or −17 for Mo 4d. A shell may have gaps between its marks, so its centre is a mean and needn't be a level. Weight in a distant band can pull a mark far out, and the centre too.", "Densities of states are of both spins, and are converged to about 5%, except beside narrow peaks and in dips. Those at the Fermi level are averaged over about 0.1 eV, so beside a steep edge they take in its tail.", "The rest of the states lies in shells that aren't named, such as most elements' outer s, or in no orbital, as between the atoms. Most metals' empty p shells aren't projected on, so their neighbours' counts and shares take in part of that weight.", "The remaining notes are on the crystal's structure and ground state.", "r²SCAN puts the magnetic metals Cr, Fe and Co too low in energy beside many of their compounds, so one that has been made can seem unstable, most of all where that element is among its competing phases.", "r²SCAN can give a metal moments that are too large, or that the real one lacks, and can choose the wrong order."], "values": {"filled_shells": {"Mo 4d": {"electrons_per_atom": 5.4, "centre_eV": -3.7, "lower_mark_eV": -5.5, "upper_mark_eV": -1.1}, "Fe 3d": {"electrons_per_atom": 6.7, "centre_eV": -3.24, "lower_mark_eV": -5.2, "upper_mark_eV": -1.1}, "Co 3d": {"electrons_per_atom": 7.8, "centre_eV": -2.49, "lower_mark_eV": -4.6, "upper_mark_eV": -0.8}}, "states_at_the_fermi_level_per_eV_per_atom": 0.95, "mean_states_per_eV_per_atom_in_ranges_from_the_fermi_level": {"−1.5 to 0 eV": 1.26, "−0.3 to 0 eV": 0.83, "0 to 0.3 eV": 1.11, "0 to 1.5 eV": 1.12}, "shares_at_the_fermi_level_percent": {"Co 3d": 79, "Mo 4d": 10, "Fe 3d": 3, "the rest": 7}, "states_at_the_fermi_level_per_eV_per_atom_of_its_element": {"Mo 4d": 0.78, "Fe 3d": 0.25, "Co 3d": 1.01}}, "structure": {"cell": {"a": 5.052, "c": 3.512}, "sites": [["Mo", "1a", 0, 0, 0], ["Fe", "1c", 0.5, 0.5, 0], ["Co", "2f", 0, 0.5, 0], ["Co", "4k", 0.2537, 0.2537, 0.5]], "relaxed_in": "r²SCAN", "starting_structure": "a calculated one from the Alexandria database"}, "ground_state": {"method": "r²SCAN", "program": "our DFT code", "energy_above_hull_meV_per_atom": 189, "magnetic_order": "ferromagnetic"}, "notes_on_the_results": {"notes": ["Within 1.5 eV of the Fermi level the density of states, per eV and atom and averaged over about 0.1 eV, is highest (1.95) at −1.20 eV. Within 1.5 eV of the Fermi level it is lowest (0.70) at −0.35 eV."]}, "run_times": {"this_property": ["Our DFT code, r²SCAN single point with density of states (8 atoms, 490 k-points, 3,211-point k-mesh for the density of states, spin-polarised): 45 s on 16 vCPUs (Intel Xeon)."]}}